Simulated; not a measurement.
{"series": "Ions by the loss of NMe2 from MO2(NMe2)2, in the gas", "what_changes": "the central atom, M", "about": "These values are gathered from the members' own records, and the series may have further members that aren't given here. A pair of members is compared in the methods that have both. The methods disagree on it if two put it in opposite orders, each by more than any stated margin, and it's otherwise too close to tell if one is within that margin. Signs are counted likewise. A percentage is null where the mean size is within the margin. Agreement between methods doesn't show that they're right.", "quantities": [{"quantity": "the threshold at 0 K of dissociative attachment, with the electron on what is lost, in eV", "methods_and_checks": ["A threshold is the least energy that an electron has to bring for the parts at rest, with no barrier or resonance calculated, and a negative one means that the step gives out energy. Single points in PySCF, in a triple-zeta basis with diffuse functions (quadruple zeta for CCSD(T)), on ωB97X-D3(BJ) structures, with a shared spin–orbit shift and, unless the value is vertical, zero-point energy. A member may never have been made. Each ion has the lowest form that any start reached. Other isomers weren't searched for, and may lie lower. Thresholds of attachment aren't checked against measurements."], "members": [{"member": "e⁻ + CrO2(NMe2)2 → CrO2(NMe2) + NMe2⁻", "note": "The double hybrid lies 1.79 eV outside the other functionals' range for this value. Either side may be wrong, as where one determinant describes a species badly. In the reference determinant of B2GP-PLYP-D3(BJ), CrO2(NMe2) is a mixture of spins (⟨S²⟩ is 1.53, against 0.75 for a pure doublet), which makes B2GP-PLYP-D3(BJ) less sure.", "ωB97M-V": 1.64, "PBE0-D3(BJ)": 1.83, "r²SCAN-D4": 2.16, "B2GP-PLYP-D3(BJ)": 3.95}, {"member": "e⁻ + MoO2(NMe2)2 → MoO2(NMe2) + NMe2⁻", "ωB97M-V": 2.78, "PBE0-D3(BJ)": 2.89, "r²SCAN-D4": 2.87, "B2GP-PLYP-D3(BJ)": 3.08}, {"member": "e⁻ + WO2(NMe2)2 → WO2(NMe2) + NMe2⁻", "ωB97M-V": 3.32, "PBE0-D3(BJ)": 3.38, "r²SCAN-D4": 3.31, "B2GP-PLYP-D3(BJ)": 3.54}], "agreement": {"margin": 0.05, "all methods": {"on_each_member's_sign": {"agree": 3, "disagree": 0}, "on_each_pair's_order": {"agree": 1, "disagree": 2}}, "PBE0-D3(BJ) against ωB97M-V": {"on_each_member's_sign": {"agree": 3, "disagree": 0}, "on_each_pair's_order": {"agree": 3, "disagree": 0}, "mean_difference": 0.12, "mean_absolute_difference_as_percent_of_the_mean_size": 4.7, "mean_absolute_difference_in_changes_between_members_as_percent_of_their_mean_size": 7.7}, "r²SCAN-D4 against ωB97M-V": {"on_each_member's_sign": {"agree": 3, "disagree": 0}, "on_each_pair's_order": {"agree": 3, "disagree": 0}, "mean_difference": 0.2, "mean_absolute_difference_as_percent_of_the_mean_size": 8.0, "mean_absolute_difference_in_changes_between_members_as_percent_of_their_mean_size": 31.5}, "B2GP-PLYP-D3(BJ) against ωB97M-V": {"on_each_member's_sign": {"agree": 3, "disagree": 0}, "on_each_pair's_order": {"agree": 1, "disagree": 2}, "mean_difference": 0.943, "mean_absolute_difference_as_percent_of_the_mean_size": 36.6, "mean_absolute_difference_in_changes_between_members_as_percent_of_their_mean_size": 124.4}}}, {"quantity": "the threshold at 0 K of dissociative ionisation, in eV", "methods_and_checks": ["A threshold is the least energy that an electron has to bring for the parts at rest, with no barrier or resonance calculated, and a negative one means that the step gives out energy. Single points in PySCF, in a triple-zeta basis with diffuse functions (quadruple zeta for CCSD(T)), on ωB97X-D3(BJ) structures, with a shared spin–orbit shift and, unless the value is vertical, zero-point energy. A member may never have been made. Each ion has the lowest form that any start reached. Other isomers weren't searched for, and may lie lower. The check that follows covers only the members that are marked as within it. On 16 measured thresholds of dissociative ionisation (of halomethanes, three hydrides and three carbonyls), ωB97M-V is off by a mean of 0.25 eV (2.1%), which passes the limit of 3% that was set beforehand, as do its trends."], "members": [{"member": "e⁻ + CrO2(NMe2)2 → CrO2(NMe2)⁺ + NMe2 + 2 e⁻", "note": "The double hybrid lies 3.52 eV outside the other functionals' range for this value. Either side may be wrong, as where one determinant describes a species badly. In ωB97M-V, CrO2(NMe2)⁺ is a mixture of spins (⟨S²⟩ is 0.72, against 0.00 for a pure singlet), and no energy is corrected for that.", "ωB97M-V": 10.94, "PBE0-D3(BJ)": 11.0, "r²SCAN-D4": 11.15, "B2GP-PLYP-D3(BJ)": 14.67}, {"member": "e⁻ + MoO2(NMe2)2 → MoO2(NMe2)⁺ + NMe2 + 2 e⁻", "ωB97M-V": 11.34, "PBE0-D3(BJ)": 11.26, "r²SCAN-D4": 11.12, "B2GP-PLYP-D3(BJ)": 11.21}, {"member": "e⁻ + WO2(NMe2)2 → WO2(NMe2)⁺ + NMe2 + 2 e⁻", "ωB97M-V": 12.03, "PBE0-D3(BJ)": 11.87, "r²SCAN-D4": 11.73, "B2GP-PLYP-D3(BJ)": 11.86}], "agreement": {"margin": 0.05, "all methods": {"on_each_member's_sign": {"agree": 3, "disagree": 0}, "on_each_pair's_order": {"agree": 1, "disagree": 2}}, "PBE0-D3(BJ) against ωB97M-V": {"on_each_member's_sign": {"agree": 3, "disagree": 0}, "on_each_pair's_order": {"agree": 3, "disagree": 0}, "mean_difference": -0.06, "mean_absolute_difference_as_percent_of_the_mean_size": 0.9, "mean_absolute_difference_in_changes_between_members_as_percent_of_their_mean_size": 20.2}, "r²SCAN-D4 against ωB97M-V": {"on_each_member's_sign": {"agree": 3, "disagree": 0}, "on_each_pair's_order": {"agree": 2, "disagree": 0, "too_close_to_tell": 1}, "mean_difference": -0.103, "mean_absolute_difference_as_percent_of_the_mean_size": 2.1, "mean_absolute_difference_in_changes_between_members_as_percent_of_their_mean_size": 46.8}, "B2GP-PLYP-D3(BJ) against ωB97M-V": {"on_each_member's_sign": {"agree": 3, "disagree": 0}, "on_each_pair's_order": {"agree": 1, "disagree": 2}, "mean_difference": 1.14, "mean_absolute_difference_as_percent_of_the_mean_size": 11.7, "mean_absolute_difference_in_changes_between_members_as_percent_of_their_mean_size": 357.8}}}, {"quantity": "the threshold at 0 K of dissociative attachment, with the electron on what remains, in eV", "methods_and_checks": ["A threshold is the least energy that an electron has to bring for the parts at rest, with no barrier or resonance calculated, and a negative one means that the step gives out energy. Single points in PySCF, in a triple-zeta basis with diffuse functions (quadruple zeta for CCSD(T)), on ωB97X-D3(BJ) structures, with a shared spin–orbit shift and, unless the value is vertical, zero-point energy. A member may never have been made. Each ion has the lowest form that any start reached. Other isomers weren't searched for, and may lie lower. Thresholds of attachment aren't checked against measurements."], "members": [{"member": "e⁻ + CrO2(NMe2)2 → CrO2(NMe2)⁻ + NMe2", "note": "The double hybrid lies 1.24 eV outside the other functionals' range for this value. Either side may be wrong, as where one determinant describes a species badly.", "ωB97M-V": -0.06, "PBE0-D3(BJ)": 0.22, "r²SCAN-D4": 0.96, "B2GP-PLYP-D3(BJ)": 2.2}, {"member": "e⁻ + MoO2(NMe2)2 → MoO2(NMe2)⁻ + NMe2", "ωB97M-V": 1.63, "PBE0-D3(BJ)": 1.89, "r²SCAN-D4": 1.95, "B2GP-PLYP-D3(BJ)": 2.12}, {"member": "e⁻ + WO2(NMe2)2 → WO2(NMe2)⁻ + NMe2", "ωB97M-V": 1.98, "PBE0-D3(BJ)": 2.15, "r²SCAN-D4": 2.16, "B2GP-PLYP-D3(BJ)": 2.31}], "agreement": {"margin": 0.05, "all methods": {"on_each_member's_sign": {"agree": 2, "disagree": 1}, "on_each_pair's_order": {"agree": 2, "disagree": 1}}, "PBE0-D3(BJ) against ωB97M-V": {"on_each_member's_sign": {"agree": 2, "disagree": 1}, "on_each_pair's_order": {"agree": 3, "disagree": 0}, "mean_difference": 0.237, "mean_absolute_difference_as_percent_of_the_mean_size": 19.3, "mean_absolute_difference_in_changes_between_members_as_percent_of_their_mean_size": 5.4}, "r²SCAN-D4 against ωB97M-V": {"on_each_member's_sign": {"agree": 2, "disagree": 1}, "on_each_pair's_order": {"agree": 3, "disagree": 0}, "mean_difference": 0.507, "mean_absolute_difference_as_percent_of_the_mean_size": 41.4, "mean_absolute_difference_in_changes_between_members_as_percent_of_their_mean_size": 41.2}, "B2GP-PLYP-D3(BJ) against ωB97M-V": {"on_each_member's_sign": {"agree": 2, "disagree": 1}, "on_each_pair's_order": {"agree": 2, "disagree": 1}, "mean_difference": 1.03, "mean_absolute_difference_as_percent_of_the_mean_size": 83.9, "mean_absolute_difference_in_changes_between_members_as_percent_of_their_mean_size": 94.6}}}]}